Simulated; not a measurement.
{"material": "amorphous Si₅₂La₃₅Al₁₃ oxynitride with 37% N", "nominal_atomic_percent": {"Al": 5.23, "La": 14.08, "N": 22.11, "O": 37.65, "Si": 20.92}, "how_its_cells_were_made": "The learned potential PET-MAD-S 1.6 cooled 6 melts of about 99 atoms (starting temperature 3800 to 4300 K) at 84 to 95 K/ps, with its pressure corrected to DFT's, to 45% of their starting temperature, and then to 300 K in a few ps. VASP, in r²SCAN+rVV10 without spin, then relaxed each glass's atoms and volume at 0 K. Springs kept the hot anions from pairing. So fast a quench leaves more disorder than a real glass has, and the composition may really crystallise or unmix.", "cell": "Number 3 of 6. One cell's values scatter about the glass's.", "atoms_in_the_cell": {"Al": 6, "La": 14, "N": 22, "O": 37, "Si": 20}, "structure": {"method": "A learned potential's quench, last relaxed in r²SCAN+rVV10 by our DFT code.", "cubic_cell_side_angstrom": 11.171, "positions_angstrom": {"Al": [[9.39, 10.14, 9.41], [7.26, 3.62, 8.0], [8.17, 7.62, 7.32], [8.3, 0.56, 4.23], [6.64, 9.82, 5.89], [9.7, 6.84, 4.26]], "La": [[0.7, 1.27, 8.17], [4.37, 2.55, 7.16], [1.6, 6.33, 4.66], [6.77, 5.72, 1.71], [1.51, 7.87, 1.14], [6.1, 10.47, 1.81], [0.62, 10.96, 3.98], [4.9, 6.62, 7.19], [9.24, 2.08, 10.62], [10.24, 3.21, 2.96], [10.48, 5.14, 10.76], [4.8, 10.45, 8.53], [1.05, 7.61, 8.46], [3.55, 2.61, 3.19]], "N": [[9.61, 11.01, 0.05], [6.7, 1.52, 0.74], [10.76, 6.9, 2.56], [4.74, 1.96, 9.78], [3.83, 6.63, 5.12], [0.51, 10.19, 6.6], [1.03, 0.86, 10.65], [7.33, 3.32, 9.82], [3.6, 7.3, 11.01], [7.58, 2.07, 3.57], [1.28, 6.14, 10.65], [7.33, 10.13, 4.18], [9.29, 0.59, 8.56], [8.17, 7.21, 3.23], [0.3, 10.04, 1.51], [9.81, 8.83, 4.69], [2.61, 10.32, 4.95], [8.51, 3.66, 1.46], [8.85, 4.09, 7.08], [8.92, 6.92, 0.28], [5.83, 3.6, 2.56], [8.75, 9.22, 2.01]], "O": [[2.46, 2.84, 8.87], [4.75, 9.05, 3.75], [2.52, 2.46, 5.67], [0.27, 7.51, 6.17], [6.99, 1.95, 7.4], [0.47, 3.93, 6.62], [10.68, 5.76, 8.36], [8.07, 9.13, 9.91], [3.79, 4.57, 10.43], [5.12, 6.8, 2.61], [6.39, 7.42, 11.05], [2.8, 2.63, 0.5], [2.8, 0.24, 7.53], [5.15, 2.77, 4.97], [7.22, 4.5, 4.89], [1.45, 1.51, 2.34], [2.91, 8.89, 7.42], [5.07, 10.64, 5.85], [8.8, 0.69, 5.86], [2.95, 6.19, 8.53], [9.82, 5.01, 4.57], [5.75, 4.41, 7.51], [4.98, 9.7, 11.11], [6.7, 8.19, 6.51], [0.12, 3.08, 0.76], [5.15, 8.3, 8.97], [10.6, 3.27, 8.97], [8.66, 6.56, 5.97], [7.83, 6.79, 8.84], [9.54, 8.77, 7.53], [2.65, 7.64, 3.05], [0.02, 1.96, 4.91], [0.04, 9.59, 9.8], [9.57, 0.43, 2.87], [1.37, 4.04, 4.02], [4.48, 0.37, 3.28], [7.09, 10.61, 7.43]], "Si": [[10.42, 4.31, 7.72], [0.16, 10.67, 11.07], [3.42, 2.99, 10.16], [9.3, 7.51, 1.84], [4.19, 10.43, 4.47], [1.08, 3.09, 5.34], [9.78, 10.48, 1.64], [4.95, 8.14, 10.58], [2.93, 5.98, 10.18], [7.21, 2.68, 1.94], [8.58, 4.95, 5.67], [6.2, 2.33, 10.49], [7.86, 7.58, 10.27], [2.23, 10.13, 6.59], [1.32, 1.95, 0.75], [10.57, 8.94, 6.22], [8.39, 8.91, 3.7], [8.12, 0.73, 7.34], [6.44, 3.25, 4.15], [4.17, 7.47, 3.7]]}}, "density": {"method": "The volume that VASP's r²SCAN+rVV10 gave after the learned potential's quench.", "known_error": "It was 4% from the measured density (root mean square) in 45 oxide glasses and dense films.", "g_per_cm3": 4.25}, "thermal_conductivity": {"method": "Calculated by the harmonic theory of Allen and Feldman, in r²SCAN+rVV10 without spin, by our plane-wave PAW DFT code. That relaxed the cell's atoms again at its volume, to 0.003 eV/Å, and found its force constants by perturbation theory, at 500 eV and Γ. They were interpolated to 4×4×4 wavevectors, with the long-ranged forces of the Born charges. A mode's diffusivity sums its couplings to the others by the heat flux, and we gave that sum's delta function a Gaussian's standard deviation of 1.3 meV, which is four spacings of the lower half of the modes. The modes have Bose–Einstein statistics, and the structure is frozen at every temperature. Anharmonicity, the long free paths of sound waves, any electrons' heat and a film's interfaces are left out.", "known_error": "It usually reads low, and it failed its check on films. For about 55 bulk oxide glasses at room temperature, it gave a median 0.8 of the measured value, and 0.65 to 1.1 for eight in ten. About a quarter of those were measured as diffusivities, which we multiplied by our own heat capacities. For 19 oxide and nitride films the median was 0.8 too, but that range was 0.5 to 1.6, and it predicted the changes between one laboratory's films no better than assuming none. In–Zn and In–Ga–Zn oxides read 0.45 to 0.75, and no oxide of Hf or Zr could be checked. Other temperatures are nearly unchecked, and the cold values can be much lower still, as Si₃N₄'s was at 100 K.", "at_300_k_w_per_m_k": 0.67, "along_x_y_and_z_at_300_k_w_per_m_k": [0.638, 0.645, 0.727], "by_temperature_w_per_m_k": {"100 K": 0.348, "150 K": 0.469, "200 K": 0.557, "250 K": 0.621, "300 K": 0.67, "400 K": 0.735, "500 K": 0.774, "600 K": 0.799}}, "dielectric_response": {"method": "Perturbation theory in r²SCAN+rVV10 by our DFT code, on a shifted 2×2×2 mesh, with the ions' part from the harmonic modes at Γ. One soft mode can dominate that part in a cell.", "known_error": "These weren't themselves checked against measurements. In 356 oxide cells both constants were a median 2% above those of a method in VASP, whose static constant erred by about 25% against measured oxides. That one was 1.6 to 1.8 times too high for five of nine films with much La or Zr, and only 0.4 to 0.6 of the four highest measured constants, those of Nb₂O₅, SrTa₂O₆, LaLuO₃ and a bismuth borate.", "electronic_dielectric_constant": 3.72, "static_dielectric_constant": 13.5, "mean_born_charges_e": {"Al": 2.79, "La": 3.98, "N": -2.46, "O": -2.15, "Si": 3.06}}, "run_times": ["r²SCAN+rVV10 relaxation, perturbation theory with a field and Allen–Feldman sums in our DFT code (99 atoms): 455 s on 16 vCPUs (AMD EPYC)."]}